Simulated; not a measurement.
{"material": "amorphous SiO₂/largely crystalline HfO₂ with an oxide layer of C, at 3.6×10¹⁴ cations/cm²", "family": "thinner and thicker dipole layers between amorphous silica and largely crystalline hafnia", "design": {"dopant": "C", "codopant": null, "share": 50, "cations": 4}, "added_cations_1e14_per_cm2": {"C": 3.63}, "method": "Learned potentials made this structure. NEP89 quenched the two films, and PET-MAD relaxed them, and then, with every mass set to 25 u, melted the middle of the stack at 5000 K, held it at 3200 K for 4.5 ps, cooled it to 1400 K in 9 ps and then to 100 K, and relaxed it. r²SCAN at 500 eV (PAW, Γ point, dipole correction) then relaxed it for up to 12 steps, towards 0.12 eV/Å. Atoms tagged 0 stayed where the potentials put them, and those tagged 2 moved as one body. The undoped stacks' and crystalline oxides' values were calculated beforehand in the DFT code, with the same PAW files. A threshold shift is the vacuum step of a blank, which is the same stack with a layer of HfO₂, less this stack's. In trials with C alone, at eight cations a cell, no chain of bonds joined the silica to the hafnia in 12 of 16 cells. The shift of such a cell is that of two separate faces with the oxide between them, and not of a bonded gate stack. About half of the carbon was free CO₂. The blank's layer has as many cations as this one. What HSE06 adds to the blank is taken from a blank with eight. No cell was tested for whether bonds still join the silica to the hafnia.", "check_against_measurements": "At this dose the method failed its check. With La, Al and Y, mean shifts from the blank were 0.165 V off, where predicting no shift gives 0.166, though the three came out in the measured order. From the stack with no layer, which wasn't the check's zero, they were 0.05 V off. The measured values were interpolated or scaled from other doses, and the other elements and quantities are unchecked at this one. No measured shift was compared for C.", "limits": "There is no silicon channel, gate metal or fixed charge, and the layer was put at the interface by hand. The potentials have no explicit long-range electrostatics. PET-MAD's energies favour large dipoles more than r²SCAN's do, so it probably exaggerates differences between layers. The slab's free faces can set its gap. The melt's height is fixed by an assumed volume for each oxide, which the added thickness mostly repeats.", "note": "This is one small glass. Its step scatters from glass to glass by 0.6 to 1.2 V, depending on the layer, so only the mean of many is a prediction. A state's shares are as the DFT code divides it among the atoms, and another division would give other shares.", "zero_of_the_shifts": "The blank only adds HfO₂ to HfO₂, which should shift nothing, yet its vacuum step lies 0.21 ± 0.05 V from that of the stack with no layer, for an unknown cause. So the zero of these shifts is unsure by about that much, and those from the blank were mostly more negative than the measured ones.", "r2SCAN": {"vacuum_step_hafnia_less_silica_eV": 0.628, "slab_gap_eV": 3.319, "highest_filled_state_shares": {"Si": 0.0, "O": 0.95, "Hf": 0.05, "C": 0.0}, "lowest_empty_state_shares": {"Si": 0.22, "O": 0.68, "Hf": 0.05, "C": 0.04}, "threshold_shift_V": -1.86, "largest_force_left_eV_per_angstrom": 0.108, "dopants": {"C": {"effective_coordination_number": 2.44, "oxygen_bond_angstrom": 1.22, "share_of_its_oxygens_on_Si": 0.1, "share_of_its_oxygens_on_Hf": 0.6}}, "Si_O_Si_bridges": 46, "oxygens_on_one_Si": 4, "O_O_bonds": 0}, "structure_from_the_learned_potentials": {"cell_angstrom": [10.5, 10.5, 29.0], "elements": "Si Si O O Si O Si O Si Si O O O O O O Si O O Si O O Si O O O O O Si O O O O Si O O Si Si O O Si O Si Si O O Si Si O O O O O O Si O O O O O O O Si O O Si O Si Si O O Si O O O Hf Hf O Hf Hf O Hf Hf O O O O O O Hf O O O O O O O O O Hf Hf O O O Hf Hf O O O Hf O O O O Hf O Hf O O Hf Hf O Hf Hf Hf Hf O O O O O Hf O Hf O O O O O Hf O O O Hf O C O O O O O C C C O O", "tags": "101011110001111000100001101100000001100111100011101010011100011000010001112212221112122122111221222121121112122221211122121121211122221121211122111111111111", "positions_angstrom": [[0.128, 3.538, 12.221], [3.743, 7.962, 6.45], [7.355, 1.18, 14.749], [6.683, 7.696, 8.346], [9.672, 6.332, 12.308], [1.216, 7.919, 9.74], [4.983, 1.492, 12.605], [2.696, 5.617, 9.496], [7.82, 4.75, 7.504], [2.595, 2.684, 7.78], [5.491, 1.182, 6.617], [6.299, 9.792, 15.347], [5.594, 5.743, 12.872], [3.586, 1.631, 13.412], [6.514, 9.705, 10.282], [7.615, 5.301, 9.022], [2.109, 6.927, 8.76], [10.08, 1.79, 8.616], [6.257, 6.778, 10.731], [6.416, 6.373, 9.23], [4.412, 10.348, 8.579], [3.906, 3.559, 8.099], [4.159, 0.345, 7.042], [4.715, 0.881, 11.125], [7.098, 8.336, 12.471], [9.396, 4.462, 7.34], [3.55, 4.265, 13.364], [5.77, 0.318, 13.445], [6.806, 7.455, 6.734], [1.114, 6.364, 7.628], [6.284, 1.548, 9.113], [2.072, 2.208, 9.216], [2.573, 7.153, 5.598], [4.028, 4.717, 9.22], [5.128, 5.672, 8.567], [0.325, 3.503, 10.606], [10.059, 7.916, 9.853], [6.64, 1.864, 7.548], [7.368, 5.939, 6.478], [1.383, 2.87, 12.963], [9.631, 0.999, 12.247], [0.011, 5.034, 12.751], [7.693, 9.413, 11.357], [9.496, 8.738, 6.806], [3.752, 9.564, 6.15], [1.523, 3.654, 7.106], [2.713, 2.933, 13.844], [0.568, 2.084, 9.848], [4.48, 4.331, 10.756], [0.493, 5.216, 5.41], [8.12, 5.974, 12.609], [6.892, 3.44, 7.271], [9.361, 2.575, 12.55], [9.544, 8.254, 8.367], [1.056, 6.641, 6.036], [9.815, 6.54, 10.694], [9.125, 8.927, 10.734], [0.199, 0.944, 10.977], [3.296, 7.754, 8.015], [2.926, 1.389, 6.889], [8.011, 1.134, 7.15], [8.172, 0.323, 12.004], [4.839, 4.376, 12.354], [10.473, 7.84, 5.853], [5.292, 7.533, 6.118], [9.605, 1.288, 7.122], [10.063, 10.273, 6.74], [5.453, 0.328, 9.773], [0.107, 3.94, 6.402], [7.954, 8.522, 6.264], [10.096, 2.412, 6.014], [6.753, 6.732, 12.251], [2.01, 9.237, 12.711], [5.55, 7.45, 17.766], [1.894, 4.052, 21.772], [8.614, 0.551, 23.154], [8.892, 0.768, 16.025], [4.612, 7.556, 21.579], [3.367, 0.553, 23.164], [6.028, 2.302, 22.054], [3.433, 5.666, 19.09], [0.22, 9.062, 14.373], [1.222, 2.375, 16.93], [9.865, 4.055, 21.568], [0.497, 2.248, 19.91], [9.864, 0.554, 21.572], [4.663, 2.306, 23.53], [5.779, 9.039, 19.855], [4.613, 0.557, 21.576], [0.781, 5.803, 22.054], [4.659, 1.878, 17.41], [0.084, 0.563, 17.661], [8.709, 5.643, 19.236], [9.862, 7.554, 21.569], [1.893, 7.555, 21.774], [0.871, 4.145, 17.879], [9.911, 2.306, 23.528], [7.471, 9.304, 23.578], [7.47, 5.799, 23.583], [6.69, 9.228, 18.153], [6.028, 9.303, 22.056], [2.51, 6.057, 16.085], [7.553, 0.629, 17.55], [2.22, 2.303, 23.59], [9.498, 7.706, 19.389], [9.606, 0.678, 19.507], [2.752, 8.056, 18.541], [2.222, 9.304, 23.589], [8.412, 9.514, 19.455], [3.366, 7.553, 23.166], [7.143, 0.553, 21.762], [4.613, 4.06, 21.578], [1.893, 0.553, 21.776], [0.453, 9.416, 19.746], [0.78, 2.303, 22.058], [8.652, 2.538, 18.949], [6.929, 5.944, 18.263], [5.95, 5.984, 19.929], [9.912, 9.299, 23.528], [8.617, 7.549, 23.155], [9.95, 4.003, 19.504], [7.47, 2.3, 23.577], [6.589, 2.409, 18.226], [4.454, 7.38, 19.497], [0.779, 9.302, 22.057], [1.439, 9.34, 17.792], [7.143, 4.053, 21.764], [1.556, 9.065, 15.82], [4.673, 10.169, 17.678], [3.484, 7.248, 14.359], [7.14, 7.551, 21.77], [3.366, 4.053, 23.165], [9.912, 5.8, 23.525], [8.616, 4.05, 23.153], [0.623, 5.854, 19.918], [10.309, 0.299, 13.538], [4.663, 5.804, 23.54], [9.285, 9.418, 15.628], [2.22, 5.804, 23.585], [1.764, 6.062, 18.323], [2.375, 2.897, 15.426], [8.023, 7.672, 17.919], [4.665, 9.306, 23.535], [6.026, 5.801, 22.062], [2.721, 0.749, 17.556], [3.01, 6.668, 15.223], [6.703, 4.203, 17.42], [10.225, 7.534, 13.23], [5.669, 2.97, 12.576], [3.702, 8.381, 11.384], [10.121, 2.307, 15.864], [2.856, 8.803, 12.038], [4.07, 0.76, 17.552], [6.472, 0.229, 14.582], [0.314, 7.582, 17.86], [6.034, 2.302, 19.962]]}, "structure_after_r2SCAN": {"cell_angstrom": [10.5, 10.5, 29.0], "elements": "Si Si O O Si O Si O Si Si O O O O O O Si O O Si O O Si O O O O O Si O O O O Si O O Si Si O O Si O Si Si O O Si Si O O O O O O Si O O O O O O O Si O O Si O Si Si O O Si O O O Hf Hf O Hf Hf O Hf Hf O O O O O O Hf O O O O O O O O O Hf Hf O O O Hf Hf O O O Hf O O O O Hf O Hf O O Hf Hf O Hf Hf Hf Hf O O O O O Hf O Hf O O O O O Hf O O O Hf O C O O O O O C C C O O", "tags": "101011110001111000100001101100000001100111100011101010011100011000010001112212221112122122111221222121121112122221211122121121211122221121211122111111111111", "positions_angstrom": [[0.153, 3.56, 12.187], [3.743, 7.962, 6.45], [7.374, 1.191, 14.508], [6.683, 7.696, 8.346], [9.733, 6.339, 12.241], [1.222, 7.93, 9.728], [4.962, 1.481, 12.58], [2.697, 5.616, 9.494], [7.82, 4.75, 7.504], [2.595, 2.684, 7.78], [5.491, 1.182, 6.617], [6.443, 9.777, 15.236], [5.678, 5.698, 12.84], [3.582, 1.662, 13.38], [6.513, 9.698, 10.255], [7.615, 5.301, 9.022], [2.109, 6.927, 8.76], [10.08, 1.79, 8.616], [6.299, 6.794, 10.726], [6.416, 6.373, 9.23], [4.412, 10.348, 8.579], [3.906, 3.559, 8.099], [4.159, 0.345, 7.042], [4.685, 0.872, 11.094], [7.109, 8.351, 12.461], [9.396, 4.462, 7.34], [3.569, 4.294, 13.256], [5.714, 0.258, 13.384], [6.806, 7.455, 6.734], [1.114, 6.364, 7.628], [6.284, 1.548, 9.113], [2.072, 2.208, 9.216], [2.573, 7.153, 5.598], [4.028, 4.717, 9.22], [5.128, 5.672, 8.567], [0.328, 3.526, 10.563], [10.064, 7.904, 9.843], [6.64, 1.864, 7.548], [7.368, 5.939, 6.478], [1.404, 2.868, 12.897], [9.598, 1.064, 12.194], [0.062, 5.054, 12.711], [7.692, 9.411, 11.332], [9.496, 8.738, 6.806], [3.752, 9.564, 6.15], [1.523, 3.654, 7.106], [2.731, 2.989, 13.8], [0.57, 2.099, 9.841], [4.53, 4.318, 10.72], [0.493, 5.216, 5.41], [8.185, 6.02, 12.59], [6.892, 3.44, 7.271], [9.34, 2.639, 12.472], [9.544, 8.254, 8.367], [1.056, 6.641, 6.036], [9.822, 6.498, 10.612], [9.121, 8.902, 10.723], [0.194, 0.958, 10.961], [3.296, 7.754, 8.015], [2.926, 1.389, 6.889], [8.011, 1.134, 7.15], [8.168, 0.345, 11.926], [4.892, 4.355, 12.319], [10.473, 7.84, 5.853], [5.292, 7.533, 6.118], [9.605, 1.288, 7.122], [10.063, 10.273, 6.74], [5.452, 0.325, 9.769], [0.107, 3.94, 6.402], [7.954, 8.522, 6.264], [10.096, 2.412, 6.014], [6.796, 6.738, 12.246], [2.045, 9.402, 12.455], [5.601, 7.597, 17.197], [1.964, 4.258, 21.22], [8.684, 0.757, 22.601], [9.11, 0.908, 15.62], [4.682, 7.763, 21.026], [3.437, 0.759, 22.611], [6.098, 2.508, 21.501], [3.508, 5.836, 18.587], [0.283, 9.106, 14.216], [1.229, 2.539, 16.853], [9.935, 4.261, 21.015], [0.608, 2.442, 19.18], [9.934, 0.76, 21.019], [4.733, 2.512, 22.977], [5.87, 9.216, 19.282], [4.683, 0.763, 21.023], [0.851, 6.009, 21.501], [4.754, 1.978, 16.905], [0.118, 0.668, 17.216], [8.733, 5.828, 18.705], [9.932, 7.76, 21.016], [1.963, 7.761, 21.221], [0.875, 4.451, 17.413], [9.981, 2.512, 22.975], [7.541, 9.51, 23.025], [7.54, 6.005, 23.03], [6.793, 9.376, 17.569], [6.098, 9.509, 21.503], [2.778, 6.371, 15.674], [7.754, 0.817, 17.168], [2.29, 2.509, 23.036], [9.561, 7.844, 18.86], [9.535, 0.845, 18.996], [2.822, 8.236, 18.156], [2.292, 9.51, 23.036], [8.483, 9.627, 18.951], [3.436, 7.759, 22.613], [7.213, 0.759, 21.21], [4.683, 4.266, 21.026], [1.963, 0.759, 21.223], [0.517, 9.6, 19.27], [0.85, 2.509, 21.505], [8.667, 2.75, 18.547], [6.976, 6.109, 17.686], [6.048, 6.162, 19.374], [9.982, 9.505, 22.976], [8.687, 7.756, 22.602], [9.963, 4.243, 18.982], [7.54, 2.507, 23.024], [6.664, 2.59, 17.699], [4.561, 7.556, 18.971], [0.849, 9.508, 21.504], [1.555, 9.534, 17.446], [7.213, 4.259, 21.211], [1.749, 9.232, 15.445], [4.676, 10.276, 17.203], [4.027, 7.656, 14.201], [7.21, 7.757, 21.217], [3.436, 4.259, 22.612], [9.982, 6.006, 22.972], [8.686, 4.256, 22.6], [0.643, 6.104, 19.401], [10.237, 0.434, 13.541], [4.733, 6.01, 22.987], [9.382, 9.455, 15.453], [2.29, 6.01, 23.032], [1.843, 6.266, 17.838], [2.44, 3.044, 15.359], [8.097, 7.815, 17.365], [4.735, 9.512, 22.982], [6.096, 6.007, 21.508], [2.782, 0.933, 17.249], [3.418, 7.041, 14.957], [6.786, 4.359, 16.843], [10.345, 7.575, 13.046], [5.695, 2.935, 12.533], [3.751, 8.428, 11.222], [10.208, 2.535, 15.627], [2.898, 8.909, 11.833], [4.125, 0.894, 17.12], [6.526, 0.223, 14.448], [0.405, 7.786, 17.344], [6.063, 2.518, 19.408]]}, "run_times": ["melt and quench of 2 cells with the learned potential PET-MAD, 64 runs (156 atoms): 2,138 to 4,787 s each on 4 vCPUs (AMD EPYC, Intel Xeon).", "r²SCAN relaxation, 121 runs (156 atoms): 128 to 679 s each on 16 vCPUs (AMD EPYC, Intel Xeon).", "HSE06 single point, 3 runs (156 atoms): 426 to 552 s each on 16 vCPUs (AMD EPYC)."]}